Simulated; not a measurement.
{"formula": "CsSm(CO3)2", "space_group": "C2/c", "property": "point defect", "of": {"defect": "O vacancy", "site": ["O", "8f", 0.2438, 0.4671, 0.3742]}, "method": {"name": "HSE06 supercell at one k-point, with the atoms held where r²SCAN left them after a search in PBEsol, and corrected for its size", "program": "VASP 6.6.1, with our DFT code for the band gap and the permittivities, and pydefect 0.10.1 for the correction", "known_error": "Seven anion vacancies' levels were 0.5 eV from measured ones on average."}, "notes": ["Charges from +2 to −2 were calculated, in a supercell of 80 atoms whose images lie 9.5 Å apart. There, at one mean-value k-point, away from Γ, VASP relaxed twelve defect structures with PBEsol, and then, with r²SCAN, the best at each charge that the defect held. A relaxation stops, often at its first step in the second functional, once it is predicted to gain under 4 meV more in the first or 8 meV in the second, and that gain is counted. One that runs out of steps may have up to 50 meV left. The size correction (after Kumagai and Oba) uses a static permittivity of 7.7 to 8.0 by axis. Of three sites it is on the one that is lowest at a charge of +2, by 1.23 and 1.32 eV in PBEsol. Its other charges were started only there, and on another site its levels may differ.", "Only the nearest neighbours are listed, so longer bonds may be left out.", "The remaining notes are on the crystal's structure and ground state.", "Sm is calculated as trivalent, with its 4f electrons held in the core, so their moment and levels are left out. Its PAW file is pslibrary's, regenerated with an added f projector that was set by agreement with VASP.", "Sm's empty 4f level may really lie below the conduction band, and narrow the gap.", "The gap in r²SCAN is usually too narrow, unless a real 4f level lies inside it."], "caution": "Some of these results are doubtful; see the notes after them.", "structure": {"cell": {"a": 9.132, "b": 9.396, "c": 7.411, "beta": 111.13}, "sites": [["Cs", "4e", 0, 0.1, 0.25], ["Sm", "4e", 0, 0.5951, 0.25], ["C", "8f", 0.2207, 0.3739, 0.2401], ["O", "8f", 0.0855, 0.3811, 0.0971], ["O", "8f", 0.1779, 0.2202, 0.753], ["O", "8f", 0.2438, 0.4671, 0.3742]], "relaxed_in": "r²SCAN", "starting_structure": "a calculated one from the Alexandria database"}, "values": {"host_band_gap_eV": 6.05, "stable_charges": [2, 0, -1], "transition_levels": [{"charges": "+2/0", "above_valence_band_eV": 2.86, "below_conduction_band_eV": 3.19}, {"charges": "0/-1", "above_valence_band_eV": 5.65, "below_conduction_band_eV": 0.39}]}, "ground_state": {"method": "r²SCAN", "program": "our DFT code", "energy_above_hull_meV_per_atom": 13, "magnetic_order_without_4f_moments": "none"}, "notes_on_the_results": {"notes": ["VASP then ran HSE06 on five of the defect's structures and on the perfect cell, with the atoms held. Those are the states that were stable in r²SCAN or might become so, and the hybrid hasn't tested any other charge. The valence-band top is the perfect cell's highest level, moved by r²SCAN's step from its k-point to the true top, and the gap of 6.0 eV is HSE06's by our DFT code. The 4f electrons of Sm are held in the core, so any band edge, level or trapping that they would bring is left out.", "As the Fermi level rises through the gap, the defect's charge goes from +2 to 0, then −1. (+2/0) lies 2.86 eV above the valence-band top and 3.19 eV below the conduction-band bottom. It takes more than one electron at once (negative U), and there the charge +1 lies 0.18 eV higher. (0/−1) lies 5.65 eV above the valence-band top and 0.39 eV below the conduction-band bottom.", "Counting from the valence-band top, the study from r²SCAN's energies, in the same gap, has (+2/0) at 2.70 eV; (0/−1) at 5.48 eV.", "At a charge of +2, one C atom nearby moves 1.3 Å away from the site, and then has 3 O at 1.23 to 1.43 Å. At a charge of 0, its nearest C (at first 1.28 Å away) moves about 0.2 Å inwards. At a charge of −1, with one unpaired electron and 48% of the atoms' spin on one C, its nearest C (at first 1.28 Å away) moves about 0.2 Å inwards.", "In the study in r²SCAN, the last electron at a charge of −1 is bound hardly more deeply, if at all, than one that traps itself in the perfect crystal, which gains 0.79 eV with its self-interaction avoided. So it may belong or pass to the host, and that charge may not be stable. HSE06 often makes so wide a gap too narrow, by a few tenths of an eV or, in the widest, by over 2 eV, so levels may lie further from one edge or both than is given, and one just inside the true gap may be missed.", "The remaining notes are on the crystal's structure and ground state.", "The crystal lies 13 meV per atom above another structure of this formula, one built by analogy with a form of CsPrC₂O₆, in space group P-1."]}, "run_times": {"this_property": ["Our DFT code, r²SCAN single point (20 atoms, 36 k-points): 16 s on 4 vCPUs (Intel Xeon).", "Our DFT code, HSE06 single point with band energies (20 atoms, 18 k-points, bands at 1 k-point): 37 s on 16 vCPUs (AMD EPYC).", "Our DFT code, r²SCAN single point with band energies (20 atoms, 63 k-points, bands at 4 k-points): 33 s on 4 vCPUs (Intel Xeon).", "Our DFT code, r²SCAN DFPT Γ-point phonons, permittivity and Born charges with their ground state (20 atoms, 36 k-points): 3.6 min on 16 vCPUs (AMD EPYC).", "pydefect, finite-size charge corrections, 18 runs: 2 to 3 s each on 4 vCPUs (AMD EPYC), summing to 48 s.", "Its runs, timed or not, include those on the perfect crystal, and the semilocal search for the defect's structures."]}}